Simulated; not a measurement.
{"formula": "EuBiW2O9", "space_group": "Pnma", "property": "formation and cohesive energy", "units": {"formation energy": "eV per atom", "cohesive energy": "eV per atom"}, "notes": ["These energies are for 0 K, without zero-point motion, and without spin–orbit coupling unless their method names it.", "The starting structure is a measured one from the Crystallography Open Database, with 52 atoms in the primitive cell.", "The ground states with a U are in PBE+U (U = 6.2 eV on W).", "Each ground state has the lowest of a few collinear magnetic orders, which needn't be the real crystal's.", "A method without structure_from relaxed the crystal itself. Its time sums all of its runs on this crystal, with any search of magnetic orders. A method with structure_from starts from that ground state, whose runs its time leaves out, and so does one with relaxed_again_from, which then relaxes the crystal by its own method. Runs on elements and free atoms, which many crystals share, are mostly left out too. Machines differ, so like runs' times can differ severalfold. K-points are counted before symmetry."], "notes_on_several_methods": [{"methods": ["LDA", "BLYP", "PBE", "PBEsol", "revPBE", "RPBE", "optB88-vdW", "PBE+D3", "revPBE+D3"], "note": "The ground state's runs didn't search the filling of the open d or f shell, so a state of lower energy, perhaps with a gap, may have been missed."}], "calculated": {"the local density approximation": [{"method": "LDA", "program": "our DFT code", "notes": ["Its PAW files were made for PBE, and in tests two programs' LDA formation energies typically differed by 0.01 eV per atom, and by 0.02 in oxides."], "values": {"formation energy": -2.49}, "magnetic_order": "ferromagnetic, undecided", "vCPU_hours": 9.0, "longest_run": "Our DFT code, LDA single point (52 atoms, 140 k-points, spin-polarised): 5.3 min on 16 vCPUs (Intel Xeon)"}], "GGAs": [{"method": "BLYP", "program": "our DFT code", "values": {"formation energy": -2.329}, "magnetic_order": "ferromagnetic, undecided", "vCPU_hours": 8.9, "longest_run": "Our DFT code, BLYP single point (104 atoms, 60 k-points, spin-polarised): 4.7 min on 16 vCPUs (AMD EPYC)"}, {"method": "PBE", "program": "our DFT code", "values": {"formation energy": -2.191}, "magnetic_order": "ferromagnetic, undecided", "vCPU_hours": 9.5, "longest_run": "Our DFT code, PBE single point (104 atoms, 72 k-points, spin-polarised): 4.8 min on 32 vCPUs (AMD EPYC)"}, {"method": "PBEsol", "program": "our DFT code", "values": {"formation energy": -2.24}, "magnetic_order": "ferromagnetic, undecided", "vCPU_hours": 9.8, "longest_run": "Our DFT code, PBEsol single point (104 atoms, 96 k-points, spin-polarised): 6.7 min on 16 vCPUs (AMD EPYC)"}, {"method": "PBEsol", "program": "VASP 6.6.1", "values": {"formation energy": -2.242}, "magnetic_order": "antiferromagnetic, undecided"}, {"method": "revPBE", "program": "our DFT code", "values": {"formation energy": -2.05}, "magnetic_order": "ferromagnetic, undecided", "vCPU_hours": 9.5, "longest_run": "Our DFT code, revPBE single point (104 atoms, 60 k-points, spin-polarised): 5.1 min on 16 vCPUs (AMD EPYC)"}, {"method": "RPBE", "program": "our DFT code", "values": {"formation energy": -2.047}, "magnetic_order": "ferromagnetic, undecided", "vCPU_hours": 9.6, "longest_run": "Our DFT code, RPBE single point (104 atoms, 60 k-points, spin-polarised): 6.0 min on 16 vCPUs (AMD EPYC)"}], "GGAs with dispersion forces": [{"method": "optB88-vdW", "program": "VASP 6.6.1", "values": {"formation energy": -2.424}, "magnetic_order": "ferromagnetic, undecided"}, {"method": "PBE+D3", "program": "our DFT code", "values": {"formation energy": -2.215}, "magnetic_order": "ferromagnetic, undecided", "vCPU_hours": 12, "longest_run": "Our DFT code, PBE+D3 single point (104 atoms, 96 k-points, spin-polarised): 7.5 min on 32 vCPUs (Intel Xeon)"}, {"method": "revPBE+D3", "program": "our DFT code", "values": {"formation energy": -2.106}, "magnetic_order": "ferromagnetic, undecided", "vCPU_hours": 11, "longest_run": "Our DFT code, revPBE+D3 single point (52 atoms, 144 k-points, spin-polarised): 4.9 min on 16 vCPUs (AMD EPYC)"}], "meta-GGAs": [{"method": "r²SCAN", "program": "our DFT code", "values": {"formation energy": -2.372, "cohesive energy": 5.91}, "magnetic_order": "ferromagnetic, undecided", "vCPU_hours": 14, "longest_run": "Our DFT code, r²SCAN single point (104 atoms, 30 k-points, spin-polarised): 5.1 min on 16 vCPUs (AMD EPYC)"}, {"method": "r²SCAN", "program": "VASP 6.6.1", "values": {"formation energy": -2.377, "cohesive energy": 5.89}, "magnetic_order": "ferromagnetic, undecided"}, {"method": "r²SCAN+D3", "program": "our DFT code", "values": {"formation energy": -2.387}, "magnetic_order": "ferromagnetic, undecided", "vCPU_hours": 11, "longest_run": "Our DFT code, r²SCAN+D3 single point (52 atoms, 128 k-points, spin-polarised): 3.8 min on 16 vCPUs (Intel Xeon)"}, {"method": "r²SCAN+D4", "program": "our DFT code", "values": {"formation energy": -2.41}, "magnetic_order": "ferromagnetic, undecided", "vCPU_hours": 10, "longest_run": "Our DFT code, r²SCAN+D4 relaxation (52 atoms, 60 k-points, spin-polarised, 11 steps): 5.0 min on 16 vCPUs (Intel Xeon)"}, {"method": "r²SCAN+rVV10", "program": "our DFT code", "values": {"formation energy": -2.413, "cohesive energy": 6.06}, "magnetic_order": "ferromagnetic, undecided", "vCPU_hours": 12, "longest_run": "Our DFT code, r²SCAN+rVV10 single point with band energies (52 atoms, 60 k-points, bands at 70 k-points, spin-polarised): 5.0 min on 16 vCPUs (AMD EPYC)"}, {"method": "r²SCAN+rVV10, corrected for spin–orbit coupling", "program": "our DFT code", "structure_from": "r²SCAN+rVV10", "spin_orbit_shift_from": {"formation energy": "r²SCAN+rVV10+SOC in our DFT code"}, "values": {"formation energy": -2.375}, "vCPU_hours": 13, "longest_run": "Our DFT code, r²SCAN+rVV10+SOC single point with band energies (52 atoms, 35 k-points, bands at 22 k-points): 48 min on 16 vCPUs (AMD EPYC)"}, {"method": "r²SCAN, corrected for spin–orbit coupling", "program": "our DFT code", "structure_from": "r²SCAN", "spin_orbit_shift_from": {"formation energy": "r²SCAN+SOC in our DFT code"}, "values": {"formation energy": -2.334}, "vCPU_hours": 20, "longest_run": "Our DFT code, r²SCAN+SOC single point with band energies (52 atoms, 35 k-points, bands at 22 k-points): 74 min on 16 vCPUs (Intel Xeon)"}], "functionals with a Hubbard U": [{"method": "PBE+U", "program": "our DFT code", "is_fitted_to_such_measurements": true, "notes": ["The reference energies of O₂, F₂, Cl₂ and each metal with a U, and most values of U, were fitted to measured formation enthalpies, which may have included this crystal's."], "values": {"formation energy": -2.337}, "magnetic_order": "ferromagnetic, undecided", "vCPU_hours": 12, "longest_run": "Our DFT code, PBE+U single point (104 atoms, 96 k-points, spin-polarised): 9.2 min on 16 vCPUs (AMD EPYC)"}], "hybrid functionals": [{"method": "B3LYP", "program": "our DFT code", "values": {"formation energy": -2.368}, "magnetic_order": "ferromagnetic, undecided", "vCPU_hours": 35, "longest_run": "Our DFT code, PBEsol+U search for the lowest filling of the orbitals (52 atoms, 12 k-points, spin-polarised, light settings): 11 min on 16 vCPUs (Intel Xeon)", "notes_on_the_results": {"notes": ["Its formation energy is from distorted bcc Eu (space group Cmme, antiferromagnetic in the lowest state that our search found in B3LYP), rhombohedral Bi (space group R-3m), bcc W (space group Im-3m) and O₂ molecules."]}}, {"method": "HSE06", "program": "our DFT code", "values": {"formation energy": -2.189}, "magnetic_order": "ferromagnetic, undecided", "vCPU_hours": 51, "longest_run": "Our DFT code, HSE06 single point (52 atoms, 8 k-points, spin-polarised): 35 min on 32 vCPUs (Intel Xeon)", "notes_on_the_results": {"notes": ["Its formation energy is from distorted bcc Eu (space group Cmme, antiferromagnetic in the lowest state that our search found in HSE06), rhombohedral Bi (space group R-3m), bcc W (space group Im-3m) and O₂ molecules."]}}, {"method": "HSE06+D3", "program": "our DFT code", "values": {"formation energy": -2.187}, "magnetic_order": "ferromagnetic, undecided", "vCPU_hours": 42, "longest_run": "Our DFT code, HSE06+D3 single point (52 atoms, 8 k-points, spin-polarised): 20 min on 32 vCPUs (AMD EPYC)", "notes_on_the_results": {"notes": ["Its formation energy is from distorted bcc Eu (space group Cmme, antiferromagnetic in the lowest state that our search found in HSE06+D3), rhombohedral Bi (space group R-3m), bcc W (space group Im-3m) and O₂ molecules."]}}, {"method": "HSEsol", "program": "our DFT code", "values": {"formation energy": -2.25}, "magnetic_order": "ferromagnetic, undecided", "vCPU_hours": 106, "longest_run": "Our DFT code, HSEsol relaxation (52 atoms, 8 k-points, spin-polarised, 7 steps): 51 min on 32 vCPUs (AMD EPYC)", "notes_on_the_results": {"notes": ["Its formation energy is from distorted bcc Eu (space group Cmme, antiferromagnetic in the lowest state that our search found in HSEsol), rhombohedral Bi (space group R-3m), bcc W (space group Im-3m) and O₂ molecules."]}}, {"method": "PBE0", "program": "our DFT code", "values": {"formation energy": -2.203}, "magnetic_order": "ferromagnetic, undecided", "vCPU_hours": 49, "longest_run": "Our DFT code, PBE0 single point (52 atoms, 8 k-points, spin-polarised): 23 min on 32 vCPUs (AMD EPYC)", "notes_on_the_results": {"notes": ["Its formation energy is from distorted bcc Eu (space group Cmme, antiferromagnetic in the lowest state that our search found in PBE0), rhombohedral Bi (space group R-3m), bcc W (space group Im-3m) and O₂ molecules."]}}, {"method": "r²SCAN0", "program": "our DFT code", "values": {"formation energy": -2.32}, "magnetic_order": "ferromagnetic, undecided", "vCPU_hours": 40, "longest_run": "Our DFT code, r²SCAN0 single point (52 atoms, 8 k-points, spin-polarised): 13 min on 32 vCPUs (AMD EPYC)", "notes_on_the_results": {"notes": ["Its formation energy is from distorted bcc Eu (space group Cmme, antiferromagnetic in the lowest state that our search found in r²SCAN0), rhombohedral Bi (space group R-3m), bcc W (space group Im-3m) and O₂ molecules."]}}, {"method": "r²SCANh", "program": "our DFT code", "values": {"formation energy": -2.35}, "magnetic_order": "ferromagnetic, undecided", "vCPU_hours": 32, "longest_run": "Our DFT code, r²SCANh single point (52 atoms, 8 k-points, spin-polarised): 11 min on 32 vCPUs (AMD EPYC)", "notes_on_the_results": {"notes": ["Its formation energy is from distorted bcc Eu (space group Cmme, antiferromagnetic in the lowest state that our search found in r²SCANh), rhombohedral Bi (space group R-3m), bcc W (space group Im-3m) and O₂ molecules."]}}, {"method": "HSE06, corrected for spin–orbit coupling", "program": "our DFT code", "structure_from": "HSE06", "spin_orbit_shift_from": {"formation energy": "r²SCAN+SOC in our DFT code"}, "values": {"formation energy": -2.151}, "vCPU_hours": 7.2, "longest_run": "Our DFT code, r²SCAN+SOC single point with band energies (52 atoms, 35 k-points, bands at 18 k-points): 27 min on 16 vCPUs (AMD EPYC)", "notes_on_the_results": {"notes": ["Its formation energy is from distorted bcc Eu (space group Cmme, antiferromagnetic in the lowest state that our search found in HSE06), rhombohedral Bi (space group R-3m), bcc W (space group Im-3m) and O₂ molecules."]}}]}, "without_a_value": [{"methods": ["SCAN in VASP"], "why": "Our set-up doesn't run it."}, {"methods": ["AM05 in VASP", "BEEF-vdW in VASP", "vdW-DF2 in VASP", "rev-vdW-DF2 in VASP", "optB86b-vdW in VASP", "vdW-DF-cx in VASP", "vdW-DF3-opt2 in VASP", "rVV10 in VASP", "LAK in VASP", "r²SCAN in ABINIT", "PBE in VASP"], "why": "It gave no result. It was stopped before it finished."}, {"methods": ["revTPSS in VASP"], "why": "Our set-up doesn't run it."}, {"methods": ["MS2 in VASP"], "why": "Our set-up doesn't run it."}, {"methods": ["r²SCAN-L in VASP"], "why": "Our set-up doesn't run it."}, {"methods": ["OFR2 in VASP"], "why": "Our set-up doesn't run it."}]}